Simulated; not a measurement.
{"formula": "Mg4Co7P6", "space_group": "Im-3m", "property": "optical response and colour of a metal", "method": {"name": "r²SCAN", "program": "dft", "known_error": "In our tests on 21 metals, its reflectance near 633 nm missed the measured one by 4 percentage points in the median, but by 19 to 28 in copper, TiN and AuAl₂, and in an earlier test by 38 in VN."}, "notes": ["The spectrum is that of independent particles, without local fields or spin–orbit coupling. The free electrons' damping isn't calculated, but taken as 0.1 eV. The transitions between bands are smeared by 0.1 eV, and their lifetimes, which would smooth peaks and dips, are left out.", "A reflectance is a flat surface's at normal incidence, and the colour is that of its mirror reflection in daylight. They and ε are means over polarisations. The film is free-standing and has that mean ε, and the sunlight is AM1.5G. The sphere is far smaller than the wavelength, and a value for a range is a mean over photon energy.", "The lowest plasmon is taken as the first energy at which ε₁ rises through zero with an ε₂ under 2, or under 5 if that zero is sharp. The strongest peak of energy loss can lie far higher. Over 8 eV ε₁ often grazes zero, so the plasmon can be many eV wide, and another zero could have counted. Its energy hasn't been tested against measurement.", "The remaining notes are on the crystal's structure and ground state.", "r²SCAN puts the magnetic metals Cr, Fe and Co too low in energy beside many of their compounds, so one that has been made can seem unstable, most of all where that element is among its competing phases."], "values": {"unscreened_plasma_energy_of_free_electrons_eV": 2.04, "lowest_plasmon_eV": 20.4, "interband_onset_eV": null, "reflectance_percent": {"450 nm": 49, "550 nm": 55, "633 nm": 53, "650 nm": 54}, "permittivity_at_633_nm": {"ε1": 4.9, "ε2": 23}, "interband_ε2": {"0.5 eV": 11, "0.75 eV": 16, "1 eV": 28, "1.25 eV": 32, "1.5 eV": 27, "2 eV": 23, "3 eV": 14, "5 eV": 9.4}, "colour_CIELAB": {"L*": 79, "a*": -2, "b*": 4, "C*": 4}, "sunlight_absorbed_by_an_opaque_piece_percent": 47, "daylight_through_a_10_nm_film_percent": 20, "absorption_of_a_small_sphere_in_water_um2_per_um3": {"400 to 700 nm": 14, "700 to 1350 nm": 3.4}, "mean_interband_ε2_from_800_to_2500_nm": 23}, "structure": {"cell": {"a": 7.424}, "sites": [["Mg", "8c", 0.25, 0.25, 0.25], ["Co", "2a", 0, 0, 0], ["Co", "12d", 0.25, 0, 0.5], ["P", "12e", 0.3232, 0, 0]], "relaxed_in": "r²SCAN", "starting_structure": "a guess, made by putting other elements into another crystal's structure, and relaxing or resizing it with learned potentials"}, "ground_state": {"method": "r²SCAN", "program": "dft", "energy_above_hull_meV_per_atom": 69, "magnetic_order": "none"}, "notes_on_the_results": {"notes": ["The mean ε₁ first rises through zero at 0.40 eV, but with an ε₂ of 24 that is too damped to count as a plasmon. The lowest zero that is sharp, or has little loss, is the plasmon at 20.40 eV.", "Up to 8 eV, the mean ε₂ of the transitions between bands has local peaks of 33 at 1.3 eV and 9.4 at 5.0 eV. It is already over 1 at 0.3 eV, the lowest energy that is looked at, so no onset is given. A clear window, in which it stays under 1 just above the plasmon, is looked for only where the plasmon lies under 5 eV.", "Between 0.5 and 5 eV, a small sphere of it in water absorbs with its most prominent peak at 3.81 eV, where its cross-section for each volume is 46 μm² per μm³ and ε is −0.46 + 7.7i. The sphere's plasmon needs ε₁ near −3.5 and a small ε₂."]}, "run_times": {"this_property": ["r²SCAN single point with independent-particle optics (17 atoms, 7×7×7 k-mesh, 196 bands, k·p interpolation between the k-points): 59 s on 4 vCPUs (AMD EPYC)."]}}